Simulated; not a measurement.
{"formula": "GdPtSn", "space_group": "P-62m", "property": "relaxed structure and formation energy", "method": {"name": "r²SCAN", "program": "our DFT code", "known_error": "On alloys and other crystals with few anions or none in our tests, it missed measured formation enthalpies by 0.05 eV per atom and volumes by 1.5% on average. Its competing phases and elements may have used one too. Put on one zero, their energies agreed within 0.13 meV per atom in nine of ten, but about one magnetic run in fifty ended in another state."}, "notes": ["A learned potential took the relaxation's first steps, and DFT finished it. No distortion of lower symmetry was looked for, except any that an order of spins or orbitals brings, so the crystal may be unstable against one.", "The values with spin–orbit coupling rest on a further run, with no atom moved and the spins started along c. All the others leave it out. In our tests on six compounds, our DFT code and VASP differed by 0.01 eV per atom on average in the coupling's effect on the formation energy.", "The hull is built from a list of measured and predicted phases of these elements, in the same method. Most of those were relaxed by a learned potential and then loosely by DFT, which in a few left the potential's cell as it was.", "In our tests the cohesive energies of 22 transition metals missed by 0.4 eV per atom on average, and a compound carries its elements' errors in proportion.", "The states at the Fermi level are averaged over about 0.1 eV.", "A label such as Pt1 counts that element's sites, in the structure's order.", "The formation energy is relative to ferromagnetic hcp Gd, fcc Pt and grey Sn.", "r²SCAN puts grey tin, the reference for Sn, about 0.1 eV per atom too far below white tin, the metal (against the real difference in Mehl et al., arXiv:2010.07168). So a metal's formation energy can be about 0.1 eV too high for each Sn atom, as our fit to measured intermetallics also finds, with a wide scatter. That changes its energy above the hull only where elemental Sn is a competing phase.", "r²SCAN can choose the wrong magnetic order in a metal."], "caution": "Some of these results are doubtful; see the notes after them.", "values": {"formation_energy_eV_per_atom": -1.136, "energy_above_hull_meV_per_atom": 0, "cohesive_energy_eV_per_atom": 5.46, "band_gap_eV": 0.0, "states_at_fermi_level_per_eV_per_atom": 0.29, "unenhanced_sommerfeld_coefficient_mJ_per_K2_per_mol_of_atoms": 0.67, "density_g_per_cm3": 11.84, "volume_Å3_per_atom": 22.02, "magnetic_order": "ferromagnetic", "kind_of_order_is_decided_in_this_method": false, "net_moment_μB_per_formula_unit": 7.2, "formation_energy_with_spin_orbit_eV_per_atom": -1.122, "band_gap_with_spin_orbit_eV": 0.0, "states_at_fermi_level_with_spin_orbit_per_eV_per_atom": 0.29, "dimensions_of_bonding": 3, "is_polar": false, "nearest_neighbours_Å": {"Pt–Sn": 2.8, "Gd–Pt": 3.05}, "neighbours": {"Gd": "5 Pt (4 at 3.05 and 1 at 3.06 Å) and 6 Sn (2 at 3.24 and 4 at 3.36 Å)", "Pt1": "6 Sn at 2.80 Å and 3 Gd at 3.06 Å", "Pt2": "3 Sn at 2.83 Å and 6 Gd at 3.05 Å", "Sn": "4 Pt (2 at 2.80 and 2 at 2.83 Å), 6 Gd (2 at 3.24 and 4 at 3.36 Å) and 2 Sn at 3.34 Å"}, "shortest_distances_of_other_pairs_Å": {"Gd–Gd": 3.94}, "lowest_mixture_of_other_formulas": [{"formula": "Gd2Pt2Sn", "space_group": "P4/mbm", "share_of_atoms": 0.606, "formation_energy_eV_per_atom": -1.155, "structure_is_from": "Alexandria"}, {"formula": "Gd2Pt3Sn5", "space_group": "Cmc2_1", "share_of_atoms": 0.303, "formation_energy_eV_per_atom": -0.8, "structure_is_by_analogy": true}, {"formula": "GdSn2", "space_group": "Cmcm", "share_of_atoms": 0.091, "formation_energy_eV_per_atom": -0.615, "structure_is_from": "the Materials Project"}], "energy_above_that_mixture_meV_per_atom": -137}, "structure": {"cell": {"a": 7.51, "c": 4.057}, "sites": [["Gd", "3f", 0.4072, 0, 0], ["Pt", "1a", 0, 0, 0], ["Pt", "2d", "1/3", "2/3", 0.5], ["Sn", "3g", 0.7431, 0, 0.5]], "relaxed_in": "r²SCAN", "before_relaxation": {"source": "a calculated one from the Materials Project", "space_group": "P-62m", "cell": {"a": 7.51, "c": 4.062}, "sites": [["Gd", "3f", 0.4078, 0, 0], ["Pt", "1a", 0, 0, 0], ["Pt", "2d", "1/3", "2/3", 0.5], ["Sn", "3g", 0.7435, 0, 0.5]]}}, "notes_on_the_results": {"notes": ["Another structure of this formula, one built by analogy with a form of SmPtSn, in space group Pnma, lies 14 meV per atom above the crystal.", "The relaxed crystal is itself among the listed phases, one from the Materials Project, and the Materials Project or the COD lists a sample in its space group.", "The magnetic order is undecided, since the lowest states are too close to rank with confidence.", "Its electrons could fill whole bands, but these overlap the next by at least 1.51 eV."]}, "run_times": {"relaxation_and_ground_state": ["Our DFT code, r²SCAN single point, 6 runs (9 atoms, spin-polarised): from 26 s (54 k-points) to 1.8 min (576 k-points) on 4 vCPUs (AMD EPYC), summing to 6.6 min.", "Our DFT code, r²SCAN single point, 7 runs (18 atoms, spin-polarised): from 23 s (135 k-points, light settings) to 89 s (288 k-points) on 16 vCPUs (AMD EPYC), summing to 6.0 min.", "Our DFT code, r²SCAN relaxation (9 atoms, 250 k-points, spin-polarised, 5 steps): 24 s on 16 vCPUs (AMD EPYC).", "Our DFT code, r²SCAN single point with band energies (9 atoms, 576 k-points, bands at 120 k-points, spin-polarised): 47 s on 16 vCPUs (AMD EPYC).", "Our DFT code, r²SCAN single point with density of states (9 atoms, 112 k-points, 896-point k-mesh for the density of states, spin-polarised): 18 s on 16 vCPUs (AMD EPYC).", "Our DFT code, r²SCAN+SOC single point with density of states (9 atoms, 112 k-points, 896-point k-mesh for the density of states): 3.0 min on 16 vCPUs (AMD EPYC).", "Together these used 3.2 vCPU-hours."]}}